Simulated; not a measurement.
{"formula": "Sr3ZnAl3Ge2", "space_group": "P-62m", "property": "optical response and colour of a metal", "method": {"name": "r²SCAN", "program": "dft", "known_error": "In our tests on 21 metals, its reflectance near 633 nm missed the measured one by 4 percentage points in the median, but by 19 to 28 in copper, TiN and AuAl₂, and in an earlier test by 38 in VN."}, "notes": ["The spectrum is that of independent particles, without local fields or spin–orbit coupling. The free electrons' damping isn't calculated, but taken as 0.1 eV. The transitions between bands are smeared by 0.1 eV, and their lifetimes, which would smooth peaks and dips, are left out.", "A reflectance is a flat surface's at normal incidence, and the colour is that of its mirror reflection in daylight. They and ε are means over polarisations. The film is free-standing and has that mean ε, and the sunlight is AM1.5G. The sphere is far smaller than the wavelength, and a value for a range is a mean over photon energy.", "The lowest plasmon is taken as the first energy at which ε₁ rises through zero with an ε₂ under 2, or under 5 if that zero is sharp. The strongest peak of energy loss can lie far higher. Over 8 eV ε₁ often grazes zero, so the plasmon can be many eV wide, and another zero could have counted. Its energy hasn't been tested against measurement."], "structure": {"cell": {"a": 7.324, "c": 4.587}, "sites": [["Sr", "3f", 0.4194, 0, 0], ["Zn", "1a", 0, 0, 0], ["Al", "3g", 0.7652, 0, 0.5], ["Ge", "2d", "1/3", "2/3", 0.5]], "relaxed_in": "r²SCAN", "starting_structure": "a calculated one from the Alexandria database"}, "values": {"unscreened_plasma_energy_of_free_electrons_eV": 2.99, "least_unscreened_plasma_energy_over_polarisations_eV": 2.85, "polarisation_of_plasmon_and_onset": "along c", "lowest_plasmon_eV": 12.67, "interband_onset_eV": null, "reflectance_percent": {"450 nm": 58, "550 nm": 58, "633 nm": 58, "650 nm": 58}, "permittivity_at_633_nm": {"ε1": -0.98, "ε2": 24}, "interband_ε2": {"0.5 eV": 17, "0.75 eV": 14, "1 eV": 37, "1.25 eV": 42, "1.5 eV": 32, "2 eV": 23, "3 eV": 16, "5 eV": 3.9}, "plasmonic_quality_−ε1/ε2_at_633_nm": 0.04, "colour_CIELAB": {"L*": 81, "a*": -1, "b*": 0, "C*": 1}, "sunlight_absorbed_by_an_opaque_piece_percent": 42, "daylight_through_a_10_nm_film_percent": 19, "width_of_hyperbolic_range_eV": 0.0, "absorption_of_a_small_sphere_in_water_um2_per_um3": {"400 to 700 nm": 15, "700 to 1350 nm": 3.8}, "mean_interband_ε2_from_800_to_2500_nm": 29}, "ground_state": {"method": "r²SCAN", "program": "dft", "energy_above_hull_meV_per_atom": 109, "magnetic_order": "none"}, "notes_on_the_results": {"notes": ["The free electrons' plasma energy is 2.99 eV (2.9 across c and 3.3 along c). The plasmon is given for light polarised along c, where the crystal conducts best. That polarisation's ε₁ first rises through zero at 0.69 eV, but with an ε₂ of 8.8 that is too damped to count as a plasmon. The lowest zero that is sharp, or has little loss, is the plasmon at 12.67 eV.", "Up to 8 eV, the mean ε₂ of the transitions between bands has a local peak of 41 at 1.2 eV. For light polarised along c, the ε₂ of the transitions between bands is already over 1 at 0.3 eV, the lowest energy that is looked at, so no onset is given. A clear window, in which it stays under 1 just above the plasmon, is looked for only where the plasmon lies under 5 eV.", "At 633 nm, by axis, ε is 2.6 + 24i across c and −8.1 + 25i along c. Depending on the polarisation, it reflects 55% across c and 64% along c, a contrast of 9 points.", "The absorption of a small sphere of it in water has no strong, clear peak between 0.5 and 5 eV, but rises to 140 μm² per μm³ by 5 eV. The sphere's plasmon needs ε₁ near −3.5 and a small ε₂.", "From 1.43 eV to 2.31 eV, ε₁ is negative for one polarisation and positive for another, and that is the widest of several such stretches. But to count as hyperbolic it has to be larger in size than ε₂ in both, and no such range is 0.05 eV wide. Within that stretch it comes nearest at 2.12 eV, where ε is 3.8 + 24i across c and −9.4 + 17i along c."]}, "run_times": {"this_property": ["r²SCAN single point with independent-particle optics (9 atoms, 360 k-points, 116 bands, k·p interpolation between the k-points): 79 s on 4 vCPUs (AMD EPYC)."]}}